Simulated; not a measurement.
{"formula": "Ti5ZnGa3", "space_group": "P6_3/mcm", "property": "a calculation that gave no result", "of": {"calculation": "magnetocrystalline anisotropy", "settings": {"functional": "r2SCAN", "self-consistent": false}}, "method": {"name": "magnetocrystalline anisotropy, for the crystal as relaxed in r²SCAN", "program": "dft"}, "notes": ["The remaining notes are on the crystal's structure and ground state.", "r²SCAN can give a metal moments that are too large, or that the real one lacks, and can choose the wrong order."], "structure": {"cell": {"a": 7.795, "c": 5.397}, "sites": [["Ti", "4d", "1/3", "2/3", 0], ["Ti", "6g", 0.2986, 0, 0.25], ["Zn", "2b", 0, 0, 0], ["Ga", "6g", 0.6337, 0, 0.25]], "relaxed_in": "r²SCAN", "starting_structure": "a calculated one from the Alexandria database"}, "ground_state": {"method": "r²SCAN", "program": "dft", "energy_above_hull_meV_per_atom": 15, "magnetic_order": "antiferromagnetic"}, "notes_on_the_results": {"notes": ["The anisotropy is not settled, since the spins' response to spin–orbit coupling could not be solved."]}, "run_times": {"this_calculation": ["r²SCAN single point with force-theorem magnetic anisotropy, stopped by an error (18 atoms, 175 k-points, spin-polarised): 75 s on 16 vCPUs (AMD EPYC)."]}}